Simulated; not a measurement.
{"formula": "K2FeSnCl6", "space_group": "P-1", "property": "refractive index and optical absorption", "method": {"name": "r²SCAN+U+rVV10 by independent particles, moved to HSE06's gap, without excitons, local fields, phonons or spin–orbit coupling", "program": "dft", "known_error": "We have no test on magnets, and in our tests on 54 other crystals with direct gaps over 1.2 eV, it missed the refractive index measured below the gap by 3% on average."}, "notes": ["In a magnet one shift for all transitions is crude, and those within an ion's own shell, which colour many such crystals, are missing.", "The onsets share the error of HSE06's gap. In our tests on 44 magnetic insulators of 3d metals, HSE06 missed the measured gap, mostly an edge of absorption, by 0.7 eV on average, and was usually too wide.", "The remaining notes are on the crystal's structure and ground state.", "In our tests on five chlorides and bromides, the gap in r²SCAN with a U was up to 1.5 eV too narrow.", "r²SCAN+U+rVV10 can choose the wrong magnetic order, or give one to a crystal that really has none."], "structure": {"cell": {"a": 6.982, "b": 7.32, "c": 7.346, "alpha": 119.79, "beta": 88.86, "gamma": 119.76}, "sites": [["K", "2i", 0.2587, 0.5004, 0.7699], ["Fe", "1a", 0, 0, 0], ["Sn", "1f", 0.5, 0, 0.5], ["Cl", "2i", 0.2423, 0.4759, 0.1898], ["Cl", "2i", 0.1895, 0.0431, 0.319], ["Cl", "2i", 0.2885, -0.0329, 0.8213]], "relaxed_in": "r²SCAN+U+rVV10 (U = 2.5 eV on Fe)", "starting_structure": "a calculated one from the Alexandria database"}, "values": {"refractive_index_at_long_wavelengths": 1.88, "electronic_permittivity": 3.53, "refractive_index_at_589_nm": 1.95, "refractive_index_at_589_nm_by_polarisation": {"at 39° from a": 1.93, "at 25° from b": 1.95, "at 55° from c": 1.96}, "birefringence_at_long_wavelengths": 0.027, "birefringence_at_589_nm": 0.029, "abbe_number": 17, "onset_of_direct_absorption_at_1_per_μm_eV": 3.58, "onset_above_band_gap_eV": 0.11, "onset_of_direct_absorption_at_10_per_μm_eV": 3.77, "direct_absorption_at_589_nm_per_μm": 0, "efficiency_of_an_ideal_solar_cell_0.5_μm_thick_by_direct_absorption_percent": 0.9}, "ground_state": {"method": "r²SCAN+U+rVV10", "program": "dft", "energy_above_hull_meV_per_atom": 46, "magnetic_order": "antiferromagnetic"}, "notes_on_the_results": {"notes": ["Every transition is moved up by 0.75 eV, which makes the least direct gap 3.58 eV, as in HSE06. The band gap in HSE06 is 3.48 eV, and without phonons nothing is absorbed between the two.", "The transition across r²SCAN+U+rVV10's least direct gap is weak: its Kane energy 2|p|²/m is 0.32 eV, as a mean over polarisations. The first transition at that point whose mean Kane energy is 1 eV or more lies 1.29 eV higher.", "The polarisations' onsets lie close together: their spread, from where one reaches 1 per μm to where all do, is 0.06 eV.", "Up to 11 eV, the mean ε₂, smoothed by 0.1 eV, has peaks of 1.7 at 3.9 eV, 3.2 at 4.9 eV, 3.3 at 6.4 eV and 4.3 at 10.3 eV."]}, "run_times": {"this_property": ["HSE06 single point with band energies (20 atoms, 18 k-points, bands at 9 k-points, spin-polarised): 1.8 min on 32 vCPUs (Intel Xeon).", "r²SCAN+U+rVV10 single point with independent-particle optics (20 atoms, 72 k-points, 197 bands, k·p interpolation between the k-points, spin-polarised): 3.5 min on 16 vCPUs (Intel Xeon).", "r²SCAN+U+rVV10 single point with independent-particle optics (20 atoms, 72 k-points, 1 k-point for the optics, 52 empty bands, spin-polarised): 3.6 min on 16 vCPUs (Intel Xeon).", "Together these used 2.8 vCPU-hours."]}}